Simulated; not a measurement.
{"material": "A free film of polar orthorhombic (Pca2₁) HfO2 with (111) faces, 2 layers of cations thick, at its crystal's own lattice, with 1 × (OH⁻ added on the polarisation's positive face and H⁺ added on its negative one) in the cell", "series": ["A free film of polar orthorhombic (Pca2₁) HfO2 with (111) faces, at its crystal's own lattice, with 1 × (OH⁻ added on the polarisation's positive face and H⁺ added on its negative one) in the cell. What changes is the thickness.", "A free film of polar orthorhombic (Pca2₁) HfO2 with (111) faces, 2 layers of cations thick, at its crystal's own lattice. What changes is what cancels the polarisation's bound charge.", "A free film of a compound in the phase polar orthorhombic (Pca2₁) with (111) faces, 2 layers of cations thick, at its crystal's own lattice, with 1 × (OH⁻ added on the polarisation's positive face and H⁺ added on its negative one) in the cell. What changes is the compound."], "method": "Plane-wave PAW DFT in VASP 6.6.1, with static nuclei and a 600 eV cutoff, on a neutral periodic film of Hf8O17H2 with 14 Å of vacuum and a dipole correction. It was cut from the crystal's r²SCAN+rVV10 structure (indexed on a cell of 5.225, 5.015 and 5.038 Å at 90.0°, 90.0° and 90.0°), with a face of 7.108 × 7.242 Å at 60.8°. Energies are on a 1×2 k-mesh that is shifted off Γ. Levels are on a 2×2 one with Γ, which can miss a band's edge, and so are HSE06's energies, as differences from r²SCAN+rVV10's. One-shot HSE06 is HSE06's energy and levels on r²SCAN+rVV10's orbitals, without self-consistency. There is no vibrational energy, substrate or electrode. The learned potential PET-MAD, with an electrostatic term of ours, relaxed 792 arrangements of a face on 1 cut of the crystal, with the inside held, and then 47 whole films. It also relaxed 2 starts made from the forms that like films take at another thickness or strain, in a smaller cell or in a like compound. With steps from PET-MAD, r²SCAN+rVV10 relaxed 3 structures, and this is the lowest that keeps the phase. The others ended +0.08 and +0.12 eV from it. No larger cell was searched, and no other phase unless this film or a like one fell into it. Every atom was free, with no symmetry. The other functionals' values are single points on that structure and on its crystal's. By our own marks, a film keeps its phase if at most a twentieth of its middle layers' bonds break, as few are new, and as vectors they lie within 0.35 Å of the crystal's on average. A bond that moves by over 1.2 Å counts as broken.", "known_errors": ["We have no measured energy for this sort of ending.", "The crystals' ionisation energies in HSE06, one-shot or self-consistent, against 9 from photoemission on oxides and GaN: 7% off on average (our mark is 10%), and 3 are too large in size; the changes between them are 71% off (mark 50%), and 24 of 27 go the right way. This missed our marks.", "A search with twice the effort, from another seed, found a lower form, by over 0.02 J/m², in 3 of 34 films with an ending or moved ions that keep their phase. The largest gain was 0.09 J/m², or 8% of their mean surface energy.", "The records give the forms so found, but a film with no such start may have missed as much.", "With hydrogen on the faces, the levels depend on which of several nearly tied arrangements is lowest. In 33 of our first 94 watered films with several forms, those within 0.1 eV of each other differed by over 0.5 eV in the vacuum's step, and by up to 1.9 eV, or 30% of an ionisation energy.", "In PBEsol, Quantum ESPRESSO's energies for each area differ from VASP's by 1.1% on average, in 82 of our bare films.", "On average over the 348 of our bare HfO2 films that had both, one-shot HSE06 differs from self-consistent HSE06 by 0.3% in the energy for each area, +0.05 eV (+0.6%) in the ionisation energy and +0.13 eV (+2.5%) in the gap.", "Another code, our DFT code, with its own PAW files, puts the polar, antipolar and tetragonal crystals' r²SCAN+rVV10 energies over the monoclinic's within 2.1 meV per cation of VASP's, and within 3.5%."], "doubts": ["Some of these results are doubtful; see the notes after them."], "thickness_at_the_crystal's_density_nm": 0.59, "r²SCAN+rVV10_phase": "Of the 31 bonds that its middle has as cut, it has broken 0, and it has made 0 new. As vectors they lie 0.16 Å from the crystal's. The coordination there is 5.8. So it keeps its phase.", "energies": {"about": "The film's energy over that of its crystal and the gases, for the area of its two faces, so it's their mean. The cell takes up 1 H2O, as free molecules at 0 K.", "surface_energy_J_per_m2": {"r²SCAN+rVV10": 1.267, "r²SCAN": 1.051, "PBEsol": 0.995, "LDA": 1.174, "one-shot HSE06": 0.952, "HSE06": 0.947, "spread_as_percent_of_the_main_value": 25}, "the_compound's_usual_phase": "monoclinic (P2₁/c)", "the_film's_energy_over_that_phase's_crystal_and_the_gases_meV_per_cation": {"r²SCAN+rVV10": 932.9, "r²SCAN": 798.6, "PBEsol": 757.6, "LDA": 871.2, "one-shot HSE06": 738.8, "HSE06": 736.4}, "its_own_crystal's_part_of_that_meV_per_cation": {"r²SCAN+rVV10": 44.8, "r²SCAN": 61.7, "PBEsol": 60.0, "LDA": 48.6, "one-shot HSE06": 71.9, "HSE06": 72.4}, "energy_of_the_change_from_the_bare_film_eV": {"for": "each pair of charges", "r²SCAN+rVV10": -1.885, "r²SCAN": -1.745, "PBEsol": -1.617, "LDA": -1.973, "one-shot HSE06": -1.557, "HSE06": -1.555, "methods_agree_on_the_sign": "yes"}}, "r²SCAN+rVV10_stress": {"about": "The film's stress beyond its crystal's, as the mean of its two faces. It's positive where a face would shrink, and x is along the cell's first axis.", "surface_stress_N_per_m": {"xx": 3.86, "yy": 3.06, "xy": -0.15}}, "r²SCAN+rVV10_polarisation": {"the_crystal's_bound_charge_by_formal_charges": "0.91 e on each face of the cell (33 μC/cm²), positive on the bottom", "opposite_charge_of_the_moved_ions_e": 1, "cations'_mean_shift_against_the_anions_along_x_y_and_the_normal_A": {"in_the_crystal": [0.204, -0.114, -0.168], "in_the_film's_middle": [0.178, -0.067, -0.178]}, "about_that_shift": "The film's is only rough, and can be about 0.1 Å off. It's taken from the anions that are bonded to its middle cations, so it weighs them unevenly and takes in the next layers too."}, "levels_eV": {"the_top's_vacuum_over_the_bottom's": {"r²SCAN+rVV10": -0.77, "r²SCAN": -0.77, "PBEsol": -0.72, "LDA": -0.71, "HSE06": -0.83}, "about_the_edges": "Against the vacuum beside each face. The film's own edges are its last filled and first empty levels, wherever in the film they lie. The crystal's edges are those of the bulk, placed by the mean potential at the middle layers' cations, so they leave out surface states and confinement.", "the_film's_own_edges": {"r²SCAN+rVV10": {"top": {"ionisation_energy": 6.29, "electron_affinity": 1.76}, "bottom": {"ionisation_energy": 7.06, "electron_affinity": 2.53}, "gap": 4.53}, "one-shot HSE06": {"top": {"ionisation_energy": 7.05, "electron_affinity": 1.33}, "bottom": {"ionisation_energy": 7.82, "electron_affinity": 2.11}, "gap": 5.71}, "HSE06": {"top": {"ionisation_energy": 6.98, "electron_affinity": 1.41}, "bottom": {"ionisation_energy": 7.8, "electron_affinity": 2.24}, "gap": 5.57}}, "the_crystal's_edges": {"r²SCAN+rVV10": {"top": {"ionisation_energy": 6.57, "electron_affinity": 1.59}, "bottom": {"ionisation_energy": 7.34, "electron_affinity": 2.36}, "gap": 4.98}, "one-shot HSE06": {"top": {"ionisation_energy": 7.32, "electron_affinity": 1.09}, "bottom": {"ionisation_energy": 8.09, "electron_affinity": 1.86}, "gap": 6.23}, "HSE06": {"top": {"ionisation_energy": 7.27, "electron_affinity": 1.13}, "bottom": {"ionisation_energy": 8.1, "electron_affinity": 1.96}, "gap": 6.14}}, "change_in_the_crystal's_ionisation_energy_from_the_bare_film_as_the_faces'_mean": {"r²SCAN+rVV10": -0.38, "one-shot HSE06": -0.38, "HSE06": -0.36, "methods_agree_on_the_sign": "yes"}}, "r²SCAN+rVV10_structure": {"about": "Coordinations are Hoppe's effective ones, with their weighted bond lengths. An anion's charge is Bader's, with its hydrogens'. A face's anions are those down to 1.2 Å under its outer layer of cations.", "space_group_within_0.05_A": "P1", "its_cut_leaves_two_like_faces": false, "the_crystal": {"coordination": 6.8, "bond_A": 2.131, "bader_charge_e": 2.67, "anions": ["4 O on 3 cations at 2.10 Å, -1.32 e", "4 O on 4 cations at 2.17 Å, -1.34 e"]}, "layers_of_cations_from_the_top": {"coordination": [5.9, 5.8], "bond_A": [2.107, 2.112], "bader_charge_e": [2.64, 2.64]}, "spacings_between_them_A": [2.937], "their_changes_from_the_crystal's_percent": [0.0], "each_face's_anions_and_any_foreign_ones_inside": {"top": ["1 O on 2 cations at 2.00 Å, -1.28 e", "4 O on 3 cations at 2.14 Å, -1.33 e", "2 O on 4 cations at 2.18 Å, -1.32 e", "1 OH on 2 cations at 2.19 Å, -0.70 e"], "bottom": ["1 O on 2 cations at 1.99 Å, -1.27 e", "4 O on 3 cations at 2.15 Å, -1.32 e", "2 O on 4 cations at 2.17 Å, -1.34 e", "1 OH on 1 cation at 1.97 Å, -0.64 e"]}, "cell_A": [[7.108, 0.0, 0.0], [3.538, 6.319, 0.0], [0.0, 0.0, 21.2]], "fractional_positions": {"H": "0.2661 0.3514 0.6708; 0.4426 0.8177 0.3292", "O": "0.2208 0.3018 0.6350; 0.7128 0.0095 0.6206; 0.2892 0.9024 0.6089; 0.7699 0.3791 0.6047; 0.1216 0.6810 0.5874; 0.6481 0.7300 0.5479; 0.1096 0.2233 0.5322; 0.4849 0.3113 0.5306; 0.9078 0.9951 0.4972; 0.3733 0.6920 0.4793; 0.9701 0.5818 0.4726; 0.4479 0.0342 0.4690; 0.7763 0.3823 0.4351; 0.3050 0.3931 0.4026; 0.7751 0.9128 0.3967; 0.1279 0.0107 0.3917; 0.5400 0.6966 0.3536", "Hf": "0.9577 0.0407 0.5859; 0.4522 0.0570 0.5728; 0.9627 0.5172 0.5707; 0.4486 0.5925 0.5691; 0.6129 0.2120 0.4410; 0.6422 0.7222 0.4377; 0.1256 0.2523 0.4370; 0.0973 0.7738 0.4284"}}, "notes_on_the_results": {"doubts": ["Its polar shift is only rough, and can be off by up to 40% of the crystal's. It's taken from its middle cations' bonded anions alone, as the film is too thin or too rearranged for their whole cages."]}, "run_times": ["a crystal's r²SCAN+rVV10 relaxation in VASP, with steps from PET-MAD, 6 runs (12 atoms): 264 to 519 s each on 8 vCPUs (AMD EPYC).", "a search of the faces with the learned potential PET-MAD, 5 runs (24 to 27 atoms): 103 to 222 s each on 16 vCPUs (AMD EPYC, Intel Xeon).", "a film's r²SCAN+rVV10 relaxation in VASP, with steps from PET-MAD, 3 runs (27 atoms): 321 to 495 s each on 16 vCPUs (AMD EPYC, Intel Xeon).", "relaxations with the learned potential PET-MAD, 3 runs (24 to 27 atoms): 26 to 33 s each on 8 vCPUs (AMD EPYC, Intel Xeon).", "a film's single points in VASP, in r²SCAN+rVV10, r²SCAN, PBEsol and the LDA, with Bader's charges by critic2 (27 atoms): 302 s on 16 vCPUs (AMD EPYC).", "a film's one-shot HSE06 single point in VASP, after one in r²SCAN+rVV10, 2 runs (24 to 27 atoms): 228 to 307 s each on 16 vCPUs (AMD EPYC).", "a film's HSE06 single point in VASP, after one in r²SCAN+rVV10, 2 runs (24 to 27 atoms): 1,163 to 1,949 s each on 16 vCPUs (AMD EPYC).", "a crystal's single points in VASP, in r²SCAN+rVV10, r²SCAN, PBEsol and the LDA, with Bader's charges by critic2, 2 runs (12 atoms): 207 to 257 s each on 8 vCPUs (AMD EPYC).", "a crystal's one-shot HSE06 single point in VASP, after one in r²SCAN+rVV10, 3 runs (12 atoms): 124 to 188 s each on 8 vCPUs (AMD EPYC).", "a crystal's HSE06 single point in VASP, after one in r²SCAN+rVV10, 3 runs (12 atoms): 583 to 1,121 s each on 32 vCPUs (AMD EPYC).", "a crystal's r²SCAN+rVV10 relaxation in VASP, with steps from PET-MAD, 3 runs (12 to 24 atoms): 415 to 482 s each on 16 vCPUs (AMD EPYC).", "a crystal's single points in VASP, in r²SCAN+rVV10, r²SCAN, PBEsol and the LDA, with Bader's charges by critic2 (12 atoms): 176 s on 16 vCPUs (AMD EPYC).", "a film's r²SCAN+rVV10 relaxation in VASP, with steps from PET-MAD (24 atoms): 348 s on 8 vCPUs (Intel Xeon).", "a film's single points in VASP, in r²SCAN+rVV10, r²SCAN, PBEsol and the LDA, with Bader's charges by critic2 (24 atoms): 593 s on 8 vCPUs (AMD EPYC).", "a molecule's r²SCAN+rVV10 relaxation in VASP, and its single points in the other functionals (3 atoms): 457 s on 16 vCPUs (AMD EPYC)."]}